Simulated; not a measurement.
{"film": "amorphous In–Ga–Zn oxide (In:Ga:Zn = 2:1:1)", "defect": "one added O", "series": "Added O atoms in amorphous In–Ga–Zn oxide (In:Ga:Zn = 2:1:1), from site to site", "method": "Plane-wave PAW DFT in our DFT code, at the one k-point (¼, ¼, ¼) and at the film's own fixed lattice. r²SCAN found the structures, with the middle of a smooth cutoff at 330 eV in the searches and then at 540 eV. HSE06, DD-PBE0 and HISS are single points at those structures, at 510 eV. DD-PBE0 has 1/ε∞ = 0.267 of exact exchange, by the film's calculated ε∞, and HISS is a double range-separated hybrid. An even number of electrons was relaxed without spin, and then tested for a lower magnetic state in r²SCAN, but in the hybrids only at a peroxide's saddles with a narrow gap. \"HSE06, relaxed\" is no single point, but has each structure converged again in HSE06. At each charge DFT relaxed starting structures about the site. Where a first round of those gave a form of the wanted sort, with an even number of electrons, a learned potential proposed more. The lowest form of that sort was taken, which needn't be the lowest in the cell. Where hops were searched, it then settled, step by step, into any lower minimum that it reaches with its charge kept, either over less than 0.2 eV or, if that minimum is no hop away, by a way no higher than its lowest hop. The film wasn't annealed about it. At −2 the added O is an oxide ion like the rest, and is taken to be the one that is left over when all O are matched to the perfect film's sites by the least movement. At 0 two O are bonded, as a peroxide. The first starts lay within about 3.5 Å of the chosen O, and were followed wherever they relaxed to. The charge −1, which has one hole within 4.2 Å of the added O, was searched from their forms. A single hole counts as trapped if two atoms have at least 0.45 of its spin in r²SCAN, by Hirshfeld's moments. r²SCAN tends to spread a hole, and to distort the film too little about it. It may find none where a hybrid would, and the hybrids' single points may bind one too weakly. That, or a missed form, would make the correlation energy U too low. So a hole was also relaxed in HSE06 directly, with the metals pushed back from one O near the defect, and the spin set there. It began from r²SCAN's lowest minimum, or from the form with no hole, and r²SCAN's starts may include its result. In \"HSE06, relaxed\", levels and comparisons between sites take the lower of the two forms, unless that hole went over 4.2 Å away. Where it's over 0.1 eV the lower, those comparisons leave out the other methods' values that involve this charge, as a film's means always do. They leave out those values in every method where HSE06's hole didn't stay at the defect, and r²SCAN's lies over 0.2 eV above one that spread or went elsewhere. A formation energy has the Fermi level at the same method's conduction edge, counts O from ½O₂ at rest, and has Kumagai and Oba's correction for a charge's images. A level (q/q′) is the Fermi level at which those charges' lowest forms tie. Unless they say otherwise, levels are counted from the same method's conduction edge in the perfect cell, with its atoms at rest, so a positive one is in the band. The valence edge is that cell's highest filled level, and a level under it means that the holes would rather be in the band. Two charges' forms may lie at different places, and what is calculated from both then includes the energy of that move. The edges are from a 2×2×2 mesh through Γ. Electrons that spread over more than a quarter of the atoms are the band's, and give no value. Atoms' charges and spins, lengths and harmonic wavenumbers are r²SCAN's, the last with all but the defect's own atoms held. A free energy adds the ideal gases, those atoms' modes and an O₂'s spin states, less the chosen O's three modes for each O of the film that those atoms include or replace, and no other change in the film's vibrations or edges. To see whether the glass itself had relaxed, each of r²SCAN's forms was undone and relaxed, which can miss a gain. A form one hop away wasn't, and may include one. It's the end of a hop that was recorded, and others may end lower. In, Ga and Zn count as bonded to O, F or N within 2.65, 2.35 and 2.5 Å, and to Cl within 0.35 more. Two anions are bonded within 2.1 Å, or 2.3 with Cl. A metal's count of O leaves out an added O₂. Its bond to O is broken or made if it passes that length by 0.15 Å on both sides. Coordinates are in Å from the middle of the defect's anions, or from the O that has most of a lone hole, as are a form's distances to the chosen site and to other forms. The film's change leaves out any atom that is added or taken out, with its bonds.", "film's_making": "The film is modelled by 8 cubic, periodic and stoichiometric cells of 171 atoms, with no surface and no hydrogen of their own. A learned potential cooled each from a melt, at 10 K/ps from 1,900 to 700 K, at no pressure. r²SCAN relaxed the cells to zero pressure, though a cube keeps a shear stress of about 1 GPa, and aged them: it put a vacancy (neutral, and +2) or a proton at each O, or a hydride beside each metal atom, relaxed, undid that and relaxed again, and kept any form that was over 0.04 eV lower with no O–O or metal–metal bond. A wider search can still find lower ones. A sputtered or ALD film isn't made so, and its structure may differ.", "known_errors": "At 30 sites of ten such defects in three compositions, r²SCAN's search was repeated with up to twice the starts and other random shakes. Of their 55 forms, 51 kept their energy within 0.05 eV. The other four differed by 0.3 to 0.5 eV (20 to 35% of r²SCAN's mean gap), two each way, so a search can miss a lower form. In cells four times as large, relaxed again in r²SCAN at the lower cutoff and with no new search, 55 formation energies moved by 0.13 eV, and 39 levels by 0.12 (root mean squares; both about 9% of that gap). Those of charged added O, of two holes and of two trapped electrons moved by up to 0.5. At the same structures, 16 r²SCAN levels differed in VASP by 0.04 eV, and 47 formation energies by 0.08 (root mean squares; 3 and 6% of that gap). From each method's conduction edge, 27 two-electron levels of added O, and of N, F or Cl in an O's place, lay on average 0.60 eV higher in r²SCAN than in the RPA with G₀W₀'s edge, and 0.42 higher in HSE06 (20 and 14% of G₀W₀'s gap). DD-PBE0's and HISS's differed from the RPA's by 2 and 4% of it (root mean squares).", "lab_check": "No energy or level of this defect in an amorphous film was compared with a measurement, so those and their trends with composition are unchecked. We found no sound measured energy of a peroxide of In, Ga or Zn. In crystals, the enthalpies of making Li₂O₂, SrO₂ and BaO₂ from their metals' oxides and O₂ were compared with measured ones, at 298 K and with r²SCAN's harmonic modes. HSE06's were too high by 0.29 eV for each added O (a root mean square; 49% of their size), which misses our bar of 0.2 eV, DD-PBE0's by 49%, HISS's by 41% and r²SCAN's by 27%. HSE06's changes between metals were off by 17% of the measured changes, within our bar of 50%. HSE06's gap of amorphous InGaZnO₄ is 21% under measured ones, and DD-PBE0's and HISS's are 8 to 9% over.", "cell": {"atoms": "In36 Ga18 Zn18 O99", "side_Å": 13.0, "film's_density_g/cm³": 6.1}, "site": "cell 6, site 131, an O that was chosen at random, apart from its cell's others", "cell's_gap_eV": {"r²SCAN": 1.04, "HSE06": 2.12, "DD-PBE0": 2.97, "HISS": 3.05, "HSE06, relaxed": 2.19}, "calculated_static_permittivity_in_the_correction": 13.8, "charges": [{"charge": "0", "starting_structures": "45", "it_is": "a peroxide ion", "bonds": ["O–O at 1.515 Å"], "its_anions": [{"atom": "O", "its_metals_(and_how_many_O_each_has)": "In at 2.25 Å (6 O), In at 2.34 Å (6 O)", "Bader_charge_e": -0.71}, {"atom": "O", "its_metals_(and_how_many_O_each_has)": "In at 2.23 Å (6 O), In at 2.29 Å (6 O), In at 2.30 Å (5 O)", "Bader_charge_e": -0.77}], "from_the_chosen_site_Å": 2.75, "film's_change": {"furthest_move": "O by 0.37 Å"}, "atoms_within_3.5_Å_xyz": "O -0.21 -0.69 0.24; O 0.21 0.69 -0.24; In -1.45 1.05 1.21; In 1.63 0.04 -1.92; In 1.76 1.24 1.36; In 1.54 -2.06 0.61; O -2.50 0.65 -0.63; O 2.67 -0.14 0.05; Ga -1.45 1.37 -1.97; O 0.12 1.06 2.62; O -0.35 0.17 -2.90; O 1.55 -1.99 -1.58; O -1.39 -1.47 2.71; O -0.57 2.97 -1.69; In -0.25 -2.85 -1.96", "its_own_atoms'_wavenumbers_cm⁻¹": [829, 434, 406, 342, 235, 190], "formation_energy_eV": {"r²SCAN": 0.56, "HSE06": 0.81, "DD-PBE0": 0.79, "HISS": 0.74, "HSE06, relaxed": 0.81}, "to_add_for_a_free_energy_eV": {"against": "0.2 bar of O₂"}}, {"charge": "−1", "starting_structures": "15, of which 10 trapped their charge on other atoms and 1 shared their charge with a band, or had no bond to hold it", "its_anions": [{"atom": "O", "its_metals_(and_how_many_O_each_has)": "Zn at 1.94 Å (4 O), Zn at 1.99 Å (4 O), Zn at 2.14 Å (4 O), In at 2.42 Å (6 O)", "Bader_charge_e": -1.02, "spin": 0.47}], "atoms_with_at_least_0.1_of_the_hole's_spin": [{"atom": "O", "its_metals_(and_how_many_O_each_has)": "Zn at 1.94 Å (4 O), Zn at 1.99 Å (4 O), Zn at 2.14 Å (4 O), In at 2.42 Å (6 O)", "Bader_charge_e": -1.02, "spin": 0.47, "is_the_defect's_own_atom": true}, {"atom": "O", "its_metals_(and_how_many_O_each_has)": "Zn at 2.02 Å (4 O), Zn at 2.03 Å (4 O), In at 2.13 Å (6 O)", "Bader_charge_e": -1.1, "spin": 0.35, "from_the_first_Å": 2.47, "is_the_defect's_own_atom": false}], "from_the_chosen_site_Å": 4.91, "film's_change": {"furthest_move": "In by 1.05 Å", "move_over_0.5_Å": "1 In and 5 O", "bonds_broken": "2 In–O and 3 Zn–O", "bonds_made": "1 In–O and 2 Ga–O"}, "atoms_within_3.5_Å_xyz": "O 0.00 0.00 0.00; Zn 1.85 -0.60 0.03; Zn 0.02 1.76 0.93; Zn 0.44 0.45 -2.04; In -0.60 -1.26 1.99; O 1.98 1.33 0.63; O 0.01 0.64 2.64; O 0.60 -1.41 -2.37; O -0.74 -2.72 0.46; O -0.59 1.99 -1.98; O 1.99 -1.37 1.85; In -1.10 -2.49 -1.62; O -2.52 -0.88 -1.74; In -2.49 1.26 -2.07", "formation_energy_eV": {"r²SCAN": 0.22, "HSE06": 0.54, "DD-PBE0": 0.17, "HISS": 0.12, "HSE06, relaxed": 0.44}, "of_which_the_images'_correction_in_r²SCAN_eV": 0.03, "the_hole_as_it_relaxed_in_HSE06_directly,_with_that_method's_lengths_and_spins": {"its_anions": [{"atom": "O", "its_metals_(and_how_many_O_each_has)": "Zn at 1.91 Å (4 O), Zn at 1.93 Å (5 O), Zn at 1.97 Å (4 O)", "spin": 0.4}], "atoms_with_at_least_0.1_of_the_hole's_spin": [{"atom": "O", "its_metals_(and_how_many_O_each_has)": "Zn at 2.03 Å (4 O), In at 2.12 Å (6 O), In at 2.38 Å (6 O)", "spin": 0.56, "is_the_defect's_own_atom": false}, {"atom": "O", "its_metals_(and_how_many_O_each_has)": "Zn at 1.91 Å (4 O), Zn at 1.93 Å (5 O), Zn at 1.97 Å (4 O)", "spin": 0.4, "from_the_first_Å": 2.32, "is_the_defect's_own_atom": true}], "from_the_chosen_site_Å": 5.42, "from_the_other_charges'_forms_Å": {"0": 6.2, "−2": 0.8}, "film's_change": {"furthest_move": "O by 1.16 Å", "move_over_0.5_Å": "4 O and 1 In", "bonds_broken": "2 In–O and 3 Zn–O", "bonds_made": "2 In–O and 2 Ga–O"}, "formation_energy_eV": {"HSE06, relaxed": 0.43}}}, {"charge": "−2", "starting_structures": "39", "it_is": "an oxide ion", "its_anions": [{"atom": "O", "its_metals_(and_how_many_O_each_has)": "Zn at 1.98 Å (4 O), Zn at 2.05 Å (4 O), Zn at 2.09 Å (4 O), In at 2.23 Å (6 O)", "Bader_charge_e": -1.28}], "from_the_chosen_site_Å": 4.7, "film's_change": {"furthest_move": "O by 1.12 Å", "move_over_0.5_Å": "5 O and 1 In", "bonds_broken": "2 In–O and 3 Zn–O", "bonds_made": "3 In–O and 2 Ga–O"}, "atoms_within_3.5_Å_xyz": "O 0.00 0.00 0.00; Zn 1.94 -0.40 0.05; Zn 0.15 1.86 0.85; Zn 0.57 0.60 -1.92; In -0.48 -1.06 1.90; O 2.19 1.49 0.72; O 0.13 0.83 2.62; O 0.73 -1.23 -2.39; O -0.70 -2.70 0.50; O -0.44 2.17 -1.86; In -0.96 -2.26 -1.59; O 2.14 -1.22 1.85; O -2.45 -0.71 -1.78; O -2.58 -0.76 2.04; In -2.34 1.43 -2.06; O -3.11 1.53 -0.11", "its_own_atoms'_wavenumbers_cm⁻¹": [438, 419, 377], "formation_energy_eV": {"r²SCAN": -0.73, "HSE06": -0.78, "DD-PBE0": -1.52, "HISS": -1.66, "HSE06, relaxed": -0.86}, "of_which_the_images'_correction_in_r²SCAN_eV": 0.27, "to_add_for_a_free_energy_eV": {"against": "0.2 bar of O₂"}}], "between_the_charges'_forms_in_r²SCAN_Å": {"0 and −1": 5.8, "0 and −2": 5.7, "−1 and −2": 0.2}, "levels_from_the_conduction_edge_eV": {"(0/−2)": {"r²SCAN": -0.65, "HSE06": -0.79, "DD-PBE0": -1.16, "HISS": -1.2, "HSE06, relaxed": -0.83}, "(0/−1)": {"r²SCAN": -0.34, "HSE06": -0.27, "DD-PBE0": -0.62, "HISS": -0.62, "HSE06, relaxed": -0.38}, "(−1/−2)": {"r²SCAN": -0.96, "HSE06": -1.31, "DD-PBE0": -1.69, "HISS": -1.78, "HSE06, relaxed": -1.29}}, "those_levels_over_the_valence_edge_eV": {"(0/−2)": {"r²SCAN": 0.39, "HSE06": 1.33, "DD-PBE0": 1.82, "HISS": 1.85, "HSE06, relaxed": 1.36}, "(0/−1)": {"r²SCAN": 0.7, "HSE06": 1.85, "DD-PBE0": 2.35, "HISS": 2.43, "HSE06, relaxed": 1.81}, "(−1/−2)": {"r²SCAN": 0.09, "HSE06": 0.81, "DD-PBE0": 1.28, "HISS": 1.26, "HSE06, relaxed": 0.91}}, "correlation_energy_U,_the_second_electron's_level_less_the_first's_eV": {"r²SCAN": -0.61, "HSE06": -1.04, "DD-PBE0": -1.07, "HISS": -1.17, "HSE06, relaxed": -0.9}, "stablest_of_these_charges_at_the_conduction_edge,_before_any_hop": {"r²SCAN": "−2", "HSE06": "−2", "DD-PBE0": "−2", "HISS": "−2", "HSE06, relaxed": "−2"}, "those_methods_agree_on_it": true, "notes": ["At charge −2, this is the form into which it settled while its hops were searched, 0.13 eV under the first search's lowest in r²SCAN.", "At charge −1, the film doesn't go back once the defect is undone, but in r²SCAN stays 0.06 eV over where it began.", "At charge −2, the film doesn't go back once the defect is undone, but in r²SCAN stays 0.06 eV over where it began."], "note_on_the_runs": "A run of rough relaxations has up to four, with the time of all and the steps of the longest.", "run_times": ["rough r²SCAN relaxations of a search, in our DFT code, 46 runs (171 to 172 atoms): 183 to 2,731 s each on 4 vCPUs (AMD EPYC, Intel Xeon).", "relaxations with a learned potential, and not DFT, 2 runs (172 atoms): 7 s each on one shared H100.", "r²SCAN relaxation and single point, in our DFT code, 8 runs (171 to 172 atoms): 239 to 1,491 s each on 8 vCPUs (AMD EPYC, Intel Xeon).", "single points in HSE06, DD-PBE0, HISS, with the search for lower states, in our DFT code, 4 runs (172 atoms): 39 to 135 s each on one H100.", "HSE06 relaxation and single point, in our DFT code, 5 runs (172 atoms): 25 to 79 s each on one H100.", "r²SCAN force constants by finite differences, in our DFT code, 4 runs (171 to 172 atoms): 218 to 829 s each on 8 vCPUs (AMD EPYC, Intel Xeon).", "the molecule O₂ in each method, in our DFT code (2 atoms): 291 s on 8 vCPUs (AMD EPYC).", "single points in HSE06, DD-PBE0, HISS, with the search for lower states, in our DFT code (172 atoms): 4,333 s on 16 vCPUs (AMD EPYC).", "HSE06 relaxation and single point, in our DFT code, 2 runs (172 atoms): 2,284 to 2,495 s each on 16 vCPUs (AMD EPYC).", "rough r²SCAN relaxations of a search, in our DFT code (171 atoms): 40 s on 8 vCPUs (AMD EPYC).", "single points in HSE06, DD-PBE0, HISS, with the search for lower states, in our DFT code (171 atoms): 41 s on one H200.", "HSE06 relaxation and single point, in our DFT code (171 atoms): 22 s on one H200.", "single points in r²SCAN, HSE06, DD-PBE0, HISS, with the search for lower states, in our DFT code (171 atoms): 135 s on one H200.", "single points in HSE06, with the search for lower states, in our DFT code (171 atoms): 36 s on one H200."]}